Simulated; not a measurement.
{"subject": "Segregation of W in place of Al to the coincidence interface of RuAl(110) with O-terminated α-quartz SiO2(0001)", "series": ["Guests in place of Al at the coincidence interface of RuAl(110) with O-terminated α-quartz SiO2(0001), in which the guest changes", "W in place of Al at the interfaces of RuAl (CsCl type), in which the other material or the faces that meet changes"], "method": "Plane-wave PAW r²SCAN, at a cutoff of 540 eV, with no spin–orbit coupling, zero-point energy or entropy. The periodic cell has 234 sites and one guest for every 1.26 nm² of the interface, 8.4 Å from its images. Its size is fixed, and its second interface, whose atoms are held, is 13.8 Å away across the RuAl. The learned potential PET-MAD proposed forms at the interface from 77 starts. r²SCAN relaxed 7 of those forms, mostly the likeliest to be lowest. The perfect crystal, in a cell of 128 sites, was searched likewise. Throughout, the perfect crystal included, the guest replaces one Al atom. It may prefer another sort of site, which isn't compared here. A guest beside a vacancy wasn't tried, and a large one may lie lower there. Nor was it tried on the sites of the SiO2 or inside that, where it may lie lower. Relaxations ran to 0.015 eV/Å, looser than the program's default, on 3 k-points with a Gaussian smearing of 0.25 eV. Each energy is a single point on 19 k-points, at a smearing of 0.15 eV, with a search for lower electronic states, extrapolated to no smearing. In those the program solves a few k-points and interpolates to the rest, which isn't its default, and the search's trials take a coarser mesh. The other cells' meshes are about as dense. The other methods are such single points on r²SCAN's lowest structures, scaled to their own volume of RuAl: PBEsol (510 eV, lengths × 0.9975) and RPBE (510 eV, lengths × 1.0131). Neighbours are an element's atoms up to 1.25 times as far as its nearest. A segregation energy is a form's energy less that of the guest's lowest form in the perfect crystal, so a negative one means that the interface binds it. Whether the guest would dissolve or precipitate isn't tested.", "known_errors": "In our tests on 6 cases at interfaces, twice the area moved the lowest segregation energy by 0.04 eV on average (8% of the mean size, and at most 0.11 eV), and the change in the work of separation by 0.07 eV on average (8% of the mean size, and at most 0.18 eV). Harder searches on other potentials found a form over 0.05 eV lower, in the bulk or at the interface, in none of 20 random cases, and on the faces in 4 of 20. None of those tests had a compound wire or SiO2. ", "lab_check": "Too few measurements could be compared to pass or fail our segregation energies at interfaces. Against the only one, a loosely measured enthalpy at Al's interface with Al₂O₃, r²SCAN bound the guest too weakly, by 57% of the measured size.", "clean_interface": {"method": "r²SCAN", "surface_cells_of_wire_and_partner": [10, 6], "angle_between_their_shortest_lattice_vectors_deg": 0.0, "wire_strain_percent": 0, "partner_principal_strains_percent": [1.1, -1.0], "wire_thickness_A": 13.8, "partner_thickness_A": 10.7, "wire_atoms_in_a_full_layer": 20, "wire_atoms_added_at_the_interface": 12, "wires_outer_layers": [{"atoms": 12, "spacing_from_the_partners_first_layer_A": 1.12}], "pairs_across_the_interface": {"Al-O": {"shortest_A": 1.73, "within_2.24_A": {"pairs_per_nm2": 15.1, "mean_A": 1.89}}, "Al-Si": {"shortest_A": 2.64, "within_2.78_A": {"pairs_per_nm2": 0.8, "mean_A": 2.64}}, "Ru-O": {"shortest_A": 2.17, "within_2.54_A": {"pairs_per_nm2": 1.6, "mean_A": 2.18}}, "Ru-Si": {"shortest_A": 3.04, "within_3.08_A": {"pairs_per_nm2": 0.8, "mean_A": 3.04}}}, "work_of_separation_J_m2": 6.27, "parted_face": "The faces keep the interface's own arrangement or number of atoms, so they aren't both perfect.", "work_of_adhesion_against_a_perfect_face_J_m2": 5.44, "work_of_parting_one_layer_within_the_wire_J_m2": 3.55, "bonds_that_the_partners_bare_face_formed_A": {"O-O": [1.61, 1.61, 1.61, 1.61, 1.61, 1.62]}, "partner": "Every layer of it has distorted, by 0.17 to 1.03 Å.", "doubts": ["Some of these results are doubtful; see the notes after them."], "found_by": "learned potentials' searches over translations and the number of the wire's formula units, with the lowest forms relaxed in r²SCAN. The orientation and termination were chosen, and the interface was kept sharp.", "antisites": "The clean interface already has Ru on sites of the crystal's Al (2.4 to 2.6 Å from the plane). Sites here are named by their atoms in the clean cell. So a guest or vacancy in such an atom's place is really on the other sublattice, and its binding includes that antisite's removal, while the other element in its place restores the crystal's order.", "notes_on_the_results": {"doubts": ["It has an electronic state 0.10 eV a cell below the one in which it was relaxed."]}}, "doubts": ["Some of these results are doubtful; see the notes after them."], "in_the_perfect_crystal": [{"form": "in place of Al", "r²SCAN": {"site_without_the_guest": {"neighbours": "8 Ru at a mean 2.58 Å and 6 Al at a mean 2.98 Å", "Voronoi_volume_A3": 13.3}, "guest_to_neighbours_A": {"Ru": [2.59, 2.59, 2.59, 2.59, 2.59, 2.59, 2.59, 2.59], "Al": [3.0, 3.0, 3.0, 3.0, 3.0, 3.0]}, "guest_Voronoi_volume_A3": 13.5, "largest_move_of_the_host_A": 0.03, "guest_Bader_charge_e": 0.91}}], "at_the_interface": [{"form": "in place of Al, 2.6 Å from the plane", "such_places_per_nm2": 0.79, "r²SCAN": {"site_without_the_guest": {"neighbours": "7 Ru at a mean 2.57 Å and 6 Al at a mean 3.06 Å", "Voronoi_volume_A3": 14.6}, "guest_to_neighbours_A": {"Ru": [2.46, 2.48, 2.52, 2.57, 2.65, 2.67, 2.69], "Al": [2.91, 2.92, 2.96, 3.02, 3.07, 3.57]}, "guest_Voronoi_volume_A3": 14.7, "largest_move_of_the_host_A": 0.09, "guest_Bader_charge_e": 0.82, "segregation_energy_eV": 0.7}}, {"form": "in place of Al, 2.6 Å from the plane (the roomiest site)", "such_places_per_nm2": 0.79, "r²SCAN": {"site_without_the_guest": {"neighbours": "7 Ru at a mean 2.65 Å and 5 Al at a mean 3.15 Å", "Voronoi_volume_A3": 17.2}, "guest_to_neighbours_A": {"Ru": [2.52, 2.54, 2.56, 2.56, 2.57, 2.59, 3.09], "Al": [2.97, 2.98, 3.01, 3.27, 3.57, 3.69]}, "guest_Voronoi_volume_A3": 17.1, "largest_move_of_the_host_A": 0.08, "guest_Bader_charge_e": 0.84, "segregation_energy_eV": 0.9}}, {"form": "in place of Al, 2.6 Å from the plane", "such_places_per_nm2": 0.79, "r²SCAN": {"site_without_the_guest": {"neighbours": "7 Ru at a mean 2.55 Å, 6 Al at a mean 3.18 Å and 2 O at a mean 3.56 Å", "Voronoi_volume_A3": 14.6}, "guest_to_neighbours_A": {"Ru": [2.42, 2.49, 2.49, 2.54, 2.61, 2.62, 2.68], "Al": [2.92, 2.99, 3.06, 3.34, 3.42, 3.44]}, "guest_Voronoi_volume_A3": 14.7, "largest_move_of_the_host_A": 0.13, "guest_Bader_charge_e": 0.83, "segregation_energy_eV": 0.91}}, {"form": "in place of Al, 2.6 Å from the plane", "such_places_per_nm2": 0.79, "r²SCAN": {"site_without_the_guest": {"neighbours": "7 Ru at a mean 2.65 Å and 5 Al at a mean 3.10 Å", "Voronoi_volume_A3": 17.1}, "guest_to_neighbours_A": {"Ru": [2.52, 2.52, 2.55, 2.56, 2.56, 2.62, 3.09], "Al": [2.95, 3.01, 3.01, 3.17, 3.45]}, "guest_Voronoi_volume_A3": 17.0, "largest_move_of_the_host_A": 0.07, "guest_Bader_charge_e": 0.85, "segregation_energy_eV": 0.98}}, {"form": "in place of Al, 2.8 Å from the plane", "such_places_per_nm2": 0.79, "r²SCAN": {"site_without_the_guest": {"neighbours": "6 Ru at a mean 2.55 Å, 6 Al at a mean 2.83 Å and 1 O at a mean 3.23 Å", "Voronoi_volume_A3": 13.7}, "guest_to_neighbours_A": {"Ru": [2.43, 2.48, 2.52, 2.58, 2.6, 2.71], "Al": [2.71, 2.85, 2.87, 2.89, 2.92, 2.95], "O": [3.25]}, "guest_Voronoi_volume_A3": 13.9, "largest_move_of_the_host_A": 0.08, "guest_Bader_charge_e": 0.47, "segregation_energy_eV": 1.06}}, {"form": "in place of Al, 2.8 Å from the plane", "such_places_per_nm2": 0.79, "r²SCAN": {"site_without_the_guest": {"neighbours": "6 Ru at a mean 2.55 Å, 6 Al at a mean 2.84 Å and 1 O at a mean 3.23 Å", "Voronoi_volume_A3": 13.8}, "guest_to_neighbours_A": {"Ru": [2.41, 2.48, 2.56, 2.56, 2.58, 2.72], "Al": [2.69, 2.84, 2.91, 2.93, 2.94, 2.96], "O": [3.23]}, "guest_Voronoi_volume_A3": 14.0, "largest_move_of_the_host_A": 0.09, "guest_Bader_charge_e": 0.52, "segregation_energy_eV": 1.11}}, {"form": "in place of Al, 0.3 Å from the plane (the tightest site)", "such_places_per_nm2": 0.79, "r²SCAN": {"site_without_the_guest": {"neighbours": "3 O at a mean 1.99 Å", "Voronoi_volume_A3": 12.7}, "guest_off_that_site_A": 0.38, "guest_to_neighbours_A": {"O": [2.11, 2.33, 2.44], "Ru": [2.37, 2.44, 2.7, 2.74], "Al": [2.89, 3.05, 3.29, 3.4]}, "guest_Voronoi_volume_A3": 13.6, "largest_move_of_the_host_A": 0.21, "guest_Bader_charge_e": 1.28, "segregation_energy_eV": 1.63}}], "lowest_form": {"segregation_energy_eV": {"r²SCAN": 0.7, "PBEsol": 0.62, "RPBE": 0.63}, "agreement": "The methods agree on the sign. In r²SCAN, PBEsol and RPBE the guest prefers the bulk. They span 0.08 eV, or 11% of the largest."}, "cohesion": {"method": "The cell is parted between its two materials by 13 Å of vacuum, with a dipole correction, and relaxed. The change in the work of separation is the guest's energy on the faces less that in its lowest form at the interface (Rice and Wang's measure), so a positive one strengthens it and a negative one embrittles it. This is ideal brittle parting, with no plasticity, and it matters only as far as the guest gathers there. r²SCAN relaxed 3 of the potential's forms on the faces. The two materials stay joined at the cell's second interface.", "lab_check": "This sort missed its lab check, of the sign of a guest's effect on adhesion. With the guest in the lowest form that counted on either face, r²SCAN (in some cases r²SCAN+rVV10) had the right sign in 12 of 13 cases where it lowers a measured adhesion, and in 6 of 11 where it raises one (3 of 11 before we found values on oxides' faces unsound, and stopped counting them). With the guest kept on the wire's face those were 9 of 13 and 9 of 11. Most of the measurements are loose, and a bare face can be far more reactive than a real one.", "doubts": ["The bare oxygen-rich face is far more reactive than a real one, and the lowest way of pairing its oxygens wasn't searched for.", "Some of these results are doubtful; see the notes after them."], "with_the_guest_on_the_face_of_the_wire": {"form": "in place of Al, 1.9 Å beneath the outermost plane of the face of RuAl", "r²SCAN": {"site_without_the_guest": {"neighbours": "7 Ru at a mean 2.57 Å and 5 Al at a mean 2.94 Å", "Voronoi_volume_A3": 14.5}, "guest_to_neighbours_A": {"Ru": [2.48, 2.52, 2.52, 2.6, 2.62, 2.64, 2.64], "Al": [2.9, 2.9, 2.95, 3.07, 3.07]}, "guest_Voronoi_volume_A3": 14.7, "largest_move_of_the_host_A": 0.07, "guest_Bader_charge_e": 0.87, "change_in_work_function_eV": 0.01, "segregation_energy_eV": 0.7}, "change_in_work_of_separation_eV_per_guest": {"r²SCAN": 0.0, "PBEsol": 0.02, "RPBE": -0.01}, "at_this_coverage": {"r²SCAN": {"J_m2": 0.0, "percent_of_the_clean_work": 0.0}}, "agreement": "In r²SCAN, PBEsol and RPBE the value is within 0.05 eV of zero."}, "with_the_guest_on_the_face_of_the_other_material": "No value is given. That parting may be the easier one.", "notes_on_the_results": {"doubts": ["In r²SCAN and RPBE, on the faces, the cell without the guest is magnetic, which may be an artefact.", "The clean RuAl parts more easily within itself, so this isn't where the joint would break, and its own atoms may also gain by staying on the other face.", "So its faces are metastable, and the value of a guest that disturbs them is unsure by up to about 1.3 eV."]}}, "structure": {"about": "The lowest form at the interface, relaxed in r²SCAN, in Å, from the guest outwards. The interface is normal to z.", "cell": [[0.0, 8.436, 0.0], [-14.914, 0.0, 0.0], [-0.48, -0.466, 24.499]], "atoms": "W 0.00 0.00 0.00; Ru -1.69 -0.17 1.78; Ru 1.33 -2.09 -0.09; Ru 1.35 2.13 0.02; Ru 1.32 0.01 -2.21; Ru -1.72 -0.01 -2.01; Ru -1.67 -2.08 -0.12; Ru -1.77 2.02 -0.10; Al -0.26 2.25 1.82; Al 2.91 0.12 -0.26; Al -0.05 -2.10 2.09; Al -0.17 2.09 -2.18; Al -0.17 -2.11 -2.22; Ru -3.47 -0.03 0.04; Al 2.69 -1.37 1.91; O 1.31 -1.43 3.21; Al 2.94 1.93 2.02; O 2.90 0.32 2.94; Al 2.84 2.12 -2.18; Al 2.82 -2.11 -2.23; Ru -0.27 -4.19 0.04; Al -0.22 -0.01 -4.29; Al -2.95 2.18 2.29; Al -3.23 -2.17 1.95; Al -3.21 2.08 -2.19; Al -3.18 -2.14 -2.18; O -1.36 2.74 3.21; Si 1.86 -0.19 4.12; O -2.90 0.75 3.40; Ru 4.18 -2.05 0.07; O -0.08 -3.53 3.09; O 0.76 0.90 4.60; Ru 1.28 4.20 -2.07; Ru 4.35 0.00 -2.22; Ru 4.43 2.15 0.06; Ru 1.30 2.09 -4.27; Ru -1.65 4.18 -2.08; Ru 1.31 -2.11 -4.29; Ru -1.68 2.10 -4.25; Ru -1.68 -2.15 -4.24; Al 2.86 4.21 -0.01; Ru -2.84 4.21 0.17; Al 2.82 -0.01 -4.31; Ru -4.70 2.13 0.14; Ru -4.71 -0.04 -2.15; Ru -4.73 -2.24 -0.02; Al -3.14 -0.02 -4.29; O 3.03 3.02 3.38; Si -3.69 -0.37 4.26; O -4.40 -1.44 3.24; Al 5.79 -0.06 -0.03; Si -0.84 4.00 4.12; Al -0.15 4.20 -4.25; O -2.67 -1.13 5.26; Ru -6.06 -0.05 -0.02; O 2.62 -0.76 5.42; Si 0.49 1.92 5.86; O 0.13 3.37 5.26; Ru -4.66 3.94 1.78; Ru 4.23 4.22 -2.19; Ru 4.28 2.10 -4.31; O -2.07 -3.67 4.85; Ru 4.29 -2.12 -4.30; Al 5.60 -2.42 2.03; Al 5.77 -2.11 -2.14; Ru -4.59 4.18 -2.00; Ru 1.31 -0.03 -6.39; O 3.40 -3.13 4.62; Al 5.77 2.11 -2.24; Ru -1.70 -0.01 -6.39; Al 2.77 4.21 -4.30; Ru -4.67 2.06 -4.25; Ru -4.66 -2.12 -4.24; Al -6.03 -1.81 2.23; Al -0.22 -2.11 -6.39; Al -0.16 2.07 -6.41; Al -3.20 4.19 -4.27; Si -2.10 -2.48 5.96; Al -6.16 2.12 -2.14; O 5.77 -1.44 3.45; Al -6.19 -2.17 -2.18; O -0.60 -2.25 6.52; O -0.74 1.39 6.76; Al -6.49 1.46 2.07; Si 4.10 3.97 4.06; O -4.80 0.43 5.11; Si 3.10 -2.22 5.93; Al 6.09 2.94 2.03; Al 5.73 -4.11 -0.25; Al 5.79 -0.01 -4.32; O 1.85 2.04 6.72; Al 2.76 2.10 -6.40; O 5.31 -4.10 2.96; Al 2.82 -2.13 -6.43; Al -3.15 -2.14 -6.38; Al -3.19 2.10 -6.39; Ru 7.19 2.08 -0.03; O -3.27 2.11 6.45; Al -6.18 -0.03 -4.31; O -6.89 -0.07 3.10; O 5.90 0.88 4.65; Ru 7.27 -2.12 0.09; O -5.97 -3.45 3.17; Ru 7.30 -0.01 -2.13; Al -6.35 4.19 -0.08; Ru 4.27 -0.01 -6.40; O 1.95 -2.86 6.88; Ru 1.27 4.21 -6.40; Ru -1.64 4.18 -6.35; Si -4.78 1.81 5.95; O 4.85 3.23 5.28; Ru -4.64 -0.03 -6.39; Si 6.76 -0.41 4.14; O -5.37 3.02 5.02; Si -2.14 1.67 7.54; Si 0.51 -2.67 7.62; Si 5.46 1.86 5.87; O 4.37 1.22 6.87; Al 5.75 4.20 -4.27; O -3.05 -2.92 7.18; O 4.48 -2.04 6.75; Si 3.01 1.49 7.70; Al -0.21 -0.01 -8.44; O -7.36 2.72 3.26; Al -6.11 4.20 -4.24; Si -6.50 3.83 4.17; Ru 7.27 4.20 -2.19; Ru 7.26 -2.13 -4.27; Ru 7.28 2.09 -4.28; O -2.55 0.30 8.32; Ru 4.28 4.19 -6.39; O 2.58 0.10 8.38; Al 5.77 -2.13 -6.39; Ru 1.27 -2.11 -8.52; O -5.52 -2.43 6.51; Al 5.78 2.09 -6.41; O 0.58 -1.50 8.74; Ru -1.69 2.08 -8.52; Ru -4.66 4.20 -6.36; Ru 1.33 2.07 -8.60; Al 2.81 -0.03 -8.50; Ru -1.67 -2.12 -8.56; Al -6.12 2.09 -6.38; Al -3.17 -0.03 -8.54; Al -6.16 -2.12 -6.39; O -1.99 2.87 8.61; O -7.46 -1.09 5.44; O 0.10 -4.04 8.38; O -5.69 1.56 7.26; Si -4.53 -2.67 7.77; Al -0.20 4.20 -8.54; Si 1.55 -0.45 9.49; Ru 7.28 -0.02 -6.40; Si -7.09 -2.48 6.14; Ru 4.23 2.12 -8.52; O 6.78 2.23 6.71; O 3.23 2.57 8.88; O -7.42 -3.78 5.22; Al 2.72 4.22 -8.45; Ru 4.33 -2.17 -8.59; Al -3.06 4.23 -8.38; Ru -4.65 -2.15 -8.52; O -4.53 -1.38 8.75; Si 5.44 -2.54 7.94; Ru -4.67 2.17 -8.65; Si -3.53 -0.32 9.46; O 0.68 0.75 10.11; Al 5.71 0.02 -8.43; Si -1.00 3.83 9.45; Al -6.08 -0.02 -8.44; Ru 7.27 4.20 -6.33; O 6.97 -2.65 7.48; O 4.98 -4.00 8.42; Ru 1.21 0.07 -10.53; O -5.04 -3.97 8.58; O 5.38 -1.48 9.16; Ru -1.43 -0.07 -10.64; Al -0.25 2.37 -10.48; Si -7.16 1.74 7.88; O -1.77 -3.37 10.12; Al -0.18 -2.39 -10.56; Al 2.72 -1.97 -10.44; O 2.36 -1.11 10.70; O -4.39 0.88 10.09; Si 4.03 3.79 9.55; O -2.73 -1.05 10.65; Al 5.83 4.17 -8.41; O -0.34 3.01 10.66; O 7.20 0.35 8.48; Al -3.04 1.81 -10.56; O 3.04 -3.53 10.13; Al -3.20 -1.96 -10.57; Al -6.24 4.25 -8.38; Al 2.88 1.99 -10.82; Ru 7.23 -2.07 -8.56; Ru 7.33 2.06 -8.51; Ru 4.36 -0.04 -10.59; Si 0.37 1.74 11.35; Ru 1.50 4.18 -10.69; Si 6.34 -0.30 9.68; Ru -4.80 -0.01 -10.62; Ru -1.99 4.20 -10.70; O 5.40 0.80 10.37; Si -2.16 -2.40 11.36; O -7.10 2.84 9.05; Si 2.89 -2.48 11.36; Ru 4.31 4.17 -10.40; Ru -4.67 4.06 -10.31; Al 5.82 2.05 -10.39; Si -6.07 3.91 9.69; O -0.05 1.43 -12.01; O -0.48 -1.51 -12.13; O 4.96 3.31 10.80; Al -6.08 -2.26 -10.52; Si -4.67 1.80 11.38; Al 5.70 -2.20 -10.86; O -5.25 3.22 10.88; O 1.63 2.29 12.20; O 2.30 -2.61 -12.07; Ru 7.23 -0.13 -10.40; Al -6.34 2.07 -10.80; O -2.73 -2.71 -12.16; O -2.89 2.55 -12.19; Si 5.29 1.92 11.51; O -6.95 -3.32 10.30; O 4.61 1.99 -11.88; O 4.22 -2.12 12.21; O -7.55 -0.84 10.81; O -5.27 -1.61 -12.12; O -5.29 1.53 -12.16; Ru 7.25 4.21 -10.49; Si -7.05 -2.22 11.45; O 7.29 -2.23 -11.86; O 7.05 2.45 -11.98"}, "notes_on_the_results": {"doubts": ["In r²SCAN, at the interface, the final single point has forces of up to 0.25 eV/Å, so the form may lie somewhat lower.", "In r²SCAN and RPBE, at the interface, the cell without the guest is magnetic, which may be an artefact."]}, "run_times": ["relaxations with the learned potential PET-MAD, which propose the guest's sites, 3 runs (128 to 234 atoms): 54 to 1,041 s each on 16 vCPUs (AMD EPYC).", "r²SCAN relaxation, 2 runs (128 atoms): 159 to 178 s each on 8 vCPUs (AMD EPYC).", "r²SCAN single point, with a search for lower electronic states, in the DFT code, 4 runs (128 to 234 atoms): 33 to 204 s each on one H100.", "r²SCAN single point, with a search for lower electronic states, in the DFT code (128 atoms): 488 s on 16 vCPUs (AMD EPYC 9755).", "PBEsol stresses of the perfect crystal, for its lattice, in the DFT code (2 atoms): 5 s on 16 vCPUs (AMD EPYC).", "PBEsol single point, with a search for lower electronic states, in the DFT code (128 atoms): 101 s on 16 vCPUs (AMD EPYC).", "PBEsol single point, with a search for lower electronic states, in the DFT code (128 atoms): 25 s on one H200.", "RPBE stresses of the perfect crystal, for its lattice, in the DFT code (2 atoms): 5 s on 16 vCPUs (AMD EPYC).", "RPBE single point, with a search for lower electronic states, in the DFT code (128 atoms): 242 s on 16 vCPUs (AMD EPYC 9755).", "RPBE single point, with a search for lower electronic states, in the DFT code (128 atoms): 24 s on one H200.", "r²SCAN relaxation, 9 runs (234 atoms): 197 to 1,114 s each on 16 vCPUs (AMD EPYC, Intel Xeon).", "r²SCAN single point, with a search for lower electronic states, in the DFT code, 8 runs (234 atoms): 1,026 to 3,326 s each on 32 vCPUs (AMD EPYC, Intel Xeon).", "PBEsol single point, with a search for lower electronic states, in the DFT code, 4 runs (234 atoms): 57 to 64 s each on one H100.", "PBEsol single point, with a search for lower electronic states, in the DFT code (234 atoms): 530 s on 32 vCPUs (Intel Xeon).", "RPBE single point, with a search for lower electronic states, in the DFT code, 4 runs (234 atoms): 73 to 92 s each on one H100.", "RPBE single point, with a search for lower electronic states, in the DFT code (234 atoms): 902 s on 32 vCPUs (AMD EPYC).", "r²SCAN relaxation, in which at least one calculation stopped for want of memory: 857 s on 16 vCPUs (AMD EPYC).", "r²SCAN relaxation (234 atoms): 1,301 s on 32 vCPUs (Intel Xeon).", "r²SCAN relaxation, 4 runs (234 atoms): 73 to 102 s each on one H100."]}